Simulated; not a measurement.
{"step": "SiH2I2* → SiHI2* + H*", "covered_by": "F*, 21 in the cell, or 15.4 a nm²", "face": "C54-TiSi₂(111)", "about": "Part of a network of reactions for the thermal atomic layer deposition of TiSi2 on itself. The slab was cut from the crystal at rev-vdW-DF2's lattice (a = 4.805, b = 8.267, c = 8.541 Å), and is 6.9 Å thick, with its lowest 42% of atoms held and Si outermost. In rev-vdW-DF2 it had the lowest surface energy of 26 endings of 9 low-index faces that aren't polar, each in its smallest cell, at chemical potentials midway between those of the film's equilibria with its two neighbouring solids. In rev-vdW-DF2's tests of this slab with Cl, CO and an adatom, a finer k-mesh than the energies' moved an energy of adsorption by up to 0.01 eV (1.1%), a wider cell (where the site was the same) by 0.006 eV (0.5%), and more held layers by 0.04 eV (3.5%), where the percentages are of those energies' mean size. The film is taken to be this form of the crystal, though it may grow in another, or be amorphous.", "method": "Plane-wave PAW DFT in our DFT code. rev-vdW-DF2 made the structures and vibrations, from starts that learned potentials proposed, and r²SCAN+rVV10, optB88-vdW and RPBE are single points on those structures. optB88-vdW is close kin to rev-vdW-DF2, so their agreement shows little. RPBE has no dispersion, so it binds large fragments too weakly, to the slab and to each other. A star marks what is adsorbed. Energies are electronic, with no zero-point energy unless they say so. PET-MAD ran with D3 dispersion. The slab is Ti24Si48, with its lowest 30 atoms held, in a cell of 1.36 nm² by 25 Å, with a dipole correction. Its k-mesh is 2×2 shifted for structures and 3×3 for energies, which are extrapolated from a Gaussian smearing of 0.2 eV. Each energy had a search for lower electronic states. rev-vdW-DF2's also tested for a magnet, and the other methods have spin only where it found one. In a bond or a structure the slab's atoms are marked (s) and the layer's (l), and z is from the slab's highest atom under the layer alone. Atoms count as bonded within 1.22 times the sum of their covalent radii plus 0.1 Å, and hollows of different stacking aren't told apart. Wavenumbers are with the slab held still, so by the reduced mass the stretch of a bond to one of its atoms is too low, by up to about half where that atom is much the lighter. The layer is held still too, so the stretch of a heavy atom's bond to one of its light atoms can be several times too low. The layer's copies are spectators, and whatever the equation names is added to them. Every structure has that same count, which stay whole on the slab but are arranged anew, and its energy is taken against the layer alone, as its own search arranged it, which needn't be the lowest way. What is added can squeeze the spectators into the rest of a small cell, which can cost more than on a wide face at this coverage. Only a metal atom that is added, bare or in a complex, may bond to spectators, and not if one of its ligands is their like. Any other bond to one counts as another species, and so as another step. Whether such a layer would form, or last at a process's temperature, isn't tested here. Each reactant and product is at its lowest found, in a cell of its own with the whole layer. But SiH2I2* was sought by landing the free molecule, so a lower form may lie behind a barrier. A path may pass through such a form, and the values still count from the given one.", "the_layer_alone_in_rev-vdW-DF2": {"copies_by_their_bonds": {"F to 1 Si and 1 Ti": 11, "F to 1 Si": 9, "F to 2 Ti": 1}, "it_rebuilds_the_face": "It moves atoms of the slab by up to about 1.7 Å."}, "search": "The learned potential PET-MAD began 18 scans and 40 guesses with the bonds half made, tried tops in 80 further arrangements of the spectators, and refined the lowest. DFT tried 2 of its lowest paths, and a lower one may exist. Moves between sites, of the spectators too, are taken to be faster than the step.", "known_errors": ["Against 15 barriers of small molecules on Ru, Rh, Ir and NiAl, derived from measurements (three are those of functionals that match molecular beams, one of them RPBE), the mean absolute error was 0.41 eV (46% of the mean size) in rev-vdW-DF2, 0.50 (55%) in r²SCAN+rVV10, 0.35 (39%) in optB88-vdW and 0.16 (18%) in RPBE. On average rev-vdW-DF2 put the 7 from the gas 0.56 eV (77%) too low, the 5 splittings on the surface 0.29 eV (31%) too low and the 3 recombinations 0.28 eV (22%) too high. In rev-vdW-DF2, 29 differences between them of over 0.2 eV (0.87 on average) were 58% off, and 86% had the right sign. So rev-vdW-DF2 missed our pass mark (0.2 eV and 25%, with differences under 50% off and 85% right in sign). RPBE met it. Trends between faces are barely tested. No measured case had a halogen, a precursor or a large ligand, or was on Mo or a silicide.", "That check is of clean faces. Among spectators only two values were checked, water's binding among O on Ru and CO's barrier to burning among O on Rh (with 0.44 of a layer, against the measured 0.5), and the mean absolute error was 0.18 eV (20% of the mean size) in rev-vdW-DF2, 0.33 (37%) in r²SCAN+rVV10, 0.18 (21%) in optB88-vdW and 0.27 (30%) in RPBE. These are too few for a pass.", "A lower arrangement may exist. A fragment that is no step's reactant has seldom had such a start.", "Of 161 random states and tops on covered faces, a search twice as long from another seed found one lower by over 0.1 eV for 29 (18%), by 1.12 eV at most, and only a higher one for 25. It found one for 1 of the 2 that had none.", "In 14 random cases with no spin in the narrower cells, VASP's r²SCAN+rVV10 gave the saddles' heights over their two ends within 0.008 eV of this program's on average (1.0% of their mean size), and 0.04 eV at worst."], "outcome": "The top is a saddle that was converged on DFT's forces, with a negative curvature along its mode. DFT relaxations from its two sides gave the structures before and after it. Those could stop at 0.05 eV/Å, so either may be a shelf and no true minimum.", "top_above_the_reactants_eV": {"covered": {"rev-vdW-DF2": 1.21, "r²SCAN+rVV10": 1.28, "optB88-vdW": 1.31, "RPBE": 1.33, "range": "0.12 eV, 9% of their mean size (0.10 eV without RPBE)"}}, "top_above_the_free_molecule_eV": {"covered": {"r²SCAN+rVV10": 0.81, "optB88-vdW": 0.67, "RPBE": 1.56, "signs": "agree"}}, "top_above_the_products_eV": {"covered": {"rev-vdW-DF2": 1.96, "r²SCAN+rVV10": 2.24, "optB88-vdW": 2.07, "RPBE": 2.25, "range": "0.29 eV, 14% of their mean size (0.28 eV without RPBE)"}}, "reaction_energy_eV": {"covered": {"r²SCAN+rVV10": -0.96, "optB88-vdW": -0.76, "RPBE": -0.92, "signs": "agree"}, "clean": {"rev-vdW-DF2": -0.89, "r²SCAN+rVV10": -0.86, "optB88-vdW": -0.79, "RPBE": -0.71}}, "rates": {"about": "By transition-state theory, at kT/h over the highest in free energy of the top and the two sides, with no tunnelling, diffusion or count of equivalent paths. Where two fragments meet, a constant is per site, and is to be multiplied by both coverages. The adsorbate's atoms vibrate harmonically on a rigid slab, with imaginary modes and those under 50 cm⁻¹ raised to that, which understates the entropy of what is loosely bound. They leave out the layer's own vibrations and the entropy of its arrangements.", "°C": [200, 300, 400], "forward": {"rev-vdW-DF2_zero_point_change_to_the_top_eV": -0.09, "rev-vdW-DF2_prefactor_over_the_top_at_300_°C_per_s": "5.2e+12", "log10_rate_constant_per_s": {"rev-vdW-DF2": [0.7, 2.8, 4.4], "r²SCAN+rVV10": [0.0, 2.3, 3.9], "optB88-vdW": [-0.3, 2.0, 3.6], "RPBE": [-0.5, 1.8, 3.5], "range": [1.2, 1.0, 0.9], "range_without_RPBE": [1.0, 0.8, 0.8]}}, "backward": {"rev-vdW-DF2_zero_point_change_to_the_top_eV": -0.11, "rev-vdW-DF2_prefactor_over_the_top_at_300_°C_per_s": "2.4e+13", "log10_rate_constant_per_s": {"rev-vdW-DF2": [-6.4, -2.9, -0.4], "r²SCAN+rVV10": [-9.3, -5.3, -2.5], "optB88-vdW": [-7.5, -3.8, -1.2], "RPBE": [-9.4, -5.4, -2.5], "range": [3.0, 2.5, 2.1], "range_without_RPBE": [2.9, 2.4, 2.1]}}, "from_the_gas": {"about": "Of an ideal gas that is trapped at every collision, and then either leaves or takes this step, on 15 sites a nm². It assumes a free way to where the path begins, which may be a ready hole in the layer, so the real chance may be orders of magnitude lower.", "collisions_per_site_and_s_at_10_Pa": [4800.0, 4400.0, 4000.0], "log10_chance_per_collision_if_the_way_in_is_free": {"rev-vdW-DF2": [-12.1, -10.5, -9.4], "r²SCAN+rVV10": [-12.5, -10.9, -9.8], "optB88-vdW": [-11.0, -9.7, -8.7], "RPBE": [-20.5, -17.5, -15.3], "range": [9.5, 7.8, 6.6], "range_without_RPBE": [1.5, 1.2, 1.1]}}}, "in_rev-vdW-DF2": {"apart": {"SiH2I2*": "it lies clear of the slab", "H*": "H to 1 Si", "SiHI2*": "Si to 1 Si"}, "along_the_path": {"before": {"eV_against_the_top_on_the_structures_mesh": -1.07, "parting_Si2–H4_Å": 1.49, "bonded": "it lies clear of the slab"}, "top": {"eV_against_the_top_on_the_structures_mesh": 0.0, "parting_Si2–H4_Å": 2.87, "bonded": "H to 1 Si and 1 Ti"}, "after": {"eV_against_the_top_on_the_structures_mesh": -1.03, "parting_Si2–H4_Å": 3.35, "bonded": "Si to 1 Si; H to 1 Si and 1 Ti"}}, "at_the_top": {"bonds_to_the_slab_Å": {"H4–Si(s)": [1.85], "H4–Ti(s)": [1.86]}, "own_bonds_Å": {"I1–Si2": 2.43, "Si2–H3": 1.49, "Si2–I5": 2.44}, "bader_charge_e": -0.14, "bader_charges_e": {"I1": -0.37, "Si2": 1.62, "H3": -0.56, "H4": -0.46, "I5": -0.36}, "work_function_eV": {"the_layer_alone": 6.3, "with_it": 5.58}, "moment_of_the_cell_μB": 0.47, "wavenumbers_cm-1": "479i 13 22 30 38 42 89 122 291 398 545 686 887 1409 2173", "to_the_nearest_spectators_Å": ["H4–F(l) 2.56", "H3–F(l) 2.60", "Si2–F(l) 2.92"], "structure_Å": "I1 0.00 0.00 3.33; Si2 -1.50 1.36 1.99; H3 -2.87 0.80 2.14; H4 -1.78 1.87 -0.82; I5 -1.57 3.73 2.57; Ti(s) -1.87 0.54 -2.11; Si(s) 0.07 1.90 -0.79; F(l) -3.13 4.04 -0.95; F(l) -4.68 -0.96 1.52; F(l) 0.99 1.63 0.51"}}, "notes": ["On the clean face's lowest proposed path DFT found no saddle, as it only falls towards the products, so there is no top to compare.", "SiH2I2* is bound differently on the clean face (I to 1 Ti), so the two faces' values are of unlike states.", "In RPBE the reactant lies above the free molecule at this structure, so barriers and rates from that state mean little there."], "doubts": ["Some of these results are doubtful; see the notes after them."], "notes_on_the_results": {"doubts": ["SiH2I2*, with the layer, moves an atom of the slab by about 1.7 Å, so it doesn't simply lie on the face as that was cut.", "SiH2I2* on the clean face has a pose 0.46 eV lower in rev-vdW-DF2 that counts as broken, though its Si–H distance is only 2.06 Å, so its energy depends on where a bond is taken to end.", "In rev-vdW-DF2 2 of 5 starts of SiH2I2* on the clean face didn't stay as they were. The lowest of those became SiHI2* + H*, 0.46 eV below the given state, which may be short-lived.", "On PET-MAD 17 of 112 starts of SiH2I2* on the clean face broke up, so it may split as it lands. Its state is only the lowest that stayed whole.", "H*, with the layer, moves an atom of the slab by about 2.27 Å, so it doesn't simply lie on the face as that was cut.", "In rev-vdW-DF2 1 of 5 starts of H* didn't stay as they were. The lowest of those moved an atom of the surface by 2.5 Å, 0.01 eV below the given state, which may be short-lived.", "SiHI2*, with the layer, moves an atom of the slab by about 2.15 Å, so it doesn't simply lie on the face as that was cut.", "The top, with the layer, moves an atom of the slab by about 1.68 Å, so it doesn't simply lie on the face as that was cut."]}, "run_times": ["a search for a fragment's layers with the learned potential PET-MAD (102 atoms): 4,499 s on 16 vCPUs (AMD EPYC).", "anneals by molecular dynamics, and relaxations with a learned potential, and not DFT (93 atoms): 82 s on one shared H100.", "relaxations with a learned potential, and not DFT (93 atoms): 4 s on one shared H100.", "rev-vdW-DF2 relaxation of a slab in our DFT code, 5 runs (93 atoms): 66 to 185 s each on 16 vCPUs (AMD EPYC, Intel Xeon).", "rev-vdW-DF2 single point on a slab in our DFT code, with a search for lower electronic states, 4 runs (93 to 98 atoms): 66 to 601 s each on 16 vCPUs (AMD EPYC, Intel Xeon).", "a search for a fragment's poses with the learned potential PET-MAD (77 atoms): 744 s on 16 vCPUs (AMD EPYC).", "a search for a step's saddles with the learned potential PET-MAD, 2 runs (77 to 98 atoms): 1,376 to 2,016 s each on 16 vCPUs (AMD EPYC).", "a search for a fragment's poses among spectators with the learned potential PET-MAD (98 atoms): 789 s on 16 vCPUs (Intel Xeon).", "rev-vdW-DF2 search for a saddle and its ends in our DFT code, with the learned potential PET-MAD choosing the steps (98 atoms): 7,096 s on 16 vCPUs (Intel Xeon).", "r²SCAN+rVV10 single point on a slab in our DFT code, with a search for lower electronic states, 2 runs (93 to 98 atoms): 376 to 1,322 s each on 16 vCPUs (Intel Xeon).", "optB88-vdW single point on a slab in our DFT code, with a search for lower electronic states, 2 runs (93 to 98 atoms): 48 to 553 s each on 16 vCPUs (AMD EPYC).", "RPBE single point on a slab in our DFT code, with a search for lower electronic states, 2 runs (93 to 98 atoms): 82 to 324 s each on 16 vCPUs (AMD EPYC, Intel Xeon).", "rev-vdW-DF2 force constants of an adsorbate by finite differences in our DFT code (98 atoms): 357 s on 16 vCPUs (AMD EPYC)."]}